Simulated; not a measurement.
{"formula": "K2NaNiF6", "space_group": "I4/mmm", "property": "effective masses", "method": {"name": "r²SCAN+U without spin–orbit coupling or phonons, as the bare bands' conductivity masses, averaged over each edge's carriers at 300 K", "program": "The DFT code and BoltzTraP2 26.3.1", "known_error": "We have no test on magnets or on bands as narrow as its electrons' and holes', whose masses depend strongly on the functional and the U, and whose real carriers often hop as small polarons."}, "notes": ["A carrier's mass is the harmonic mean over directions.", "The distance to the next band is the least at one k-point, among the states within 0.1 eV of the edge.", "A density-of-states mass is that of one band with both spins which would hold as many carriers.", "The moments are held in their order, which a real crystal may have lost at 300 K. Another order, even of nearly the same energy, can halve or double a heavy mass.", "Values are capped at 50 mₑ. A heavier mass is only rough, and the interpolation's noise can make it far too light.", "These masses can depend strongly on the U, and with the same U two codes differed by a quarter in one of our tests. Real carriers in such a crystal may hop as small polarons, which are left out.", "Coordinates of k are in the reciprocal axes of the conventional cell.", "The remaining notes are on the crystal's structure and ground state.", "In our tests on five chlorides and bromides, the gap in r²SCAN with a U was up to 1.5 eV too narrow. We have tested no fluoride, whose gap may be several eV too narrow.", "r²SCAN+U can choose the wrong magnetic order, or give one to a crystal that really has none.", "With a U, an order of the d orbitals can distort a crystal far more than it really does."], "caution": "Some of these results are doubtful; see the notes after them.", "values": {"electron_mass_mₑ": 4.5, "electron_masses_by_direction_mₑ": {"in the ab plane": 3.1, "along c": "over 50"}, "electron_density_of_states_mass_mₑ": 4.7, "effective_density_of_conduction_states_at_300_K_per_cm3": 2.6e+20, "conduction_bottom_at": "zone-boundary point k = (0.5, 0.5, 0.5)", "distance_to_the_next_conduction_band_of_its_spin_eV": "over 5", "distance_to_the_conduction_bottom_of_the_other_spin_eV": 1.49, "hole_mass_mₑ": 8.3, "hole_masses_by_direction_mₑ": {"in the ab plane": 13, "along c": 4.9}, "hole_density_of_states_mass_mₑ": 6.1, "effective_density_of_valence_states_at_300_K_per_cm3": 3.8e+20, "valence_top_at": "Γ", "distance_to_the_next_valence_band_of_its_spin_eV": 1.07, "distance_to_the_valence_top_of_the_other_spin_eV": 0.91}, "structure": {"cell": {"a": 5.693, "c": 8.384}, "sites": [["K", "4d", 0, 0.5, 0.25], ["Na", "2a", 0, 0, 0], ["Ni", "2b", 0, 0, 0.5], ["F", "4e", 0, 0, 0.2624], ["F", "8h", 0.2747, 0.2747, 0]], "relaxed_in": "r²SCAN+U (U = 2.4 eV on Ni)", "starting_structure": "a calculated one from the Materials Project"}, "ground_state": {"method": "r²SCAN+U", "program": "dft", "energy_above_hull_meV_per_atom": 0, "magnetic_order": "ferromagnetic", "kind_of_order_is_decided_in_this_method": false}, "notes_on_the_results": {"notes": ["Electrons, whose edge lies at the zone-boundary point k = (0.5, 0.5, 0.5): 3.08 mₑ in the ab plane and 91 along c, with a harmonic mean of 4.55. Their density-of-states mass, that of one band with both spins which would hold as many carriers as all their valleys do, is 4.70 mₑ. At the edge's own wavevector, the next band of its spin lies 8.93 eV higher. Among the states within 0.1 eV of the edge, that vertical distance falls to about 7.26 eV. The other spin's edge lies about 1.49 eV higher.", "The gap of these bands, 1.14 eV, is well under HSE06's, 3.05, but HSE06 can overstate the gaps of such compounds, so either may be the nearer.", "The remaining notes are on the crystal's structure and ground state.", "The starting structure has space group Fm-3m with 10 atoms in the primitive cell.", "The magnetic order is undecided, since the lowest states are too close to rank with confidence.", "The search for the ground state also went on from the structure and moments of another calculation of this crystal, which had ended lower than its usual starts, and whose times aren't counted here. That calculation began from its own structure, in space group I4/mmm, which may have been a measured one."]}, "run_times": {"this_property": ["r²SCAN+U single point with band energies, 4 runs (10 atoms, 7×7×7 k-mesh, spin-polarised): from 15 s (bands at 48 k-points) to 59 s (bands at 320 k-points) on 16 vCPUs (Intel Xeon), summing to 2.5 min.", "BoltzTraP2, band interpolation and Boltzmann transport (10 atoms, 2 bands, 238 irreducible k-points): 3 s on 4 vCPUs (AMD EPYC).", "Together these used 41 vCPU-minutes."]}}